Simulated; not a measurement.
{"formula": "CsInAl2Br8", "space_group": "R-3", "property": "spin–orbit splittings at the band edges", "method": {"name": "r²SCAN with spin–orbit coupling", "program": "dft", "known_error": "In our tests on 11 semiconductors with no atom heavier than tellurium, r²SCAN's split-off energies were typically 5% under the measured ones (in Carrier and Wei, arXiv:cond-mat/0403409), while its gaps are usually too narrow, and its spin splittings have had only one test against measurement (Sakano et al., arXiv:1205.3005)."}, "notes": ["The bands, and so the gap, were made self-consistent with spin–orbit coupling, with no atom moved.", "The crystal has an inversion, which with time reversal keeps every level twofold, so no band's spins are split.", "Coordinates of k are in the reciprocal axes of the conventional cell.", "The remaining notes are on the crystal's structure and ground state.", "The gap of a halide in r²SCAN+rVV10 is typically 25 to 35% too narrow, by our tests."], "structure": {"cell": {"a": 7.019, "c": 29.383}, "sites": [["Cs", "3a", 0, 0, 0], ["In", "3b", 0, 0, 0.5], ["Al", "6c", 0, 0, 0.2563], ["Br", "6c", 0, 0, 0.3347], ["Br", "18f", -0.0009, 0.3878, 0.437]], "relaxed_in": "r²SCAN+rVV10", "starting_structure": "a calculated one from the Alexandria database"}, "values": {"r²SCAN_gap_without_the_coupling_eV": 3.94, "r²SCAN_gap_with_the_coupling_eV": 3.91, "valence_top_at": "near k = (0.15, 0.13, 0.21)", "conduction_bottom_at": "zone-boundary point k = (0, 0, 1.5)", "valence_spin_splitting_meV": 0, "valence_spin_splitting_coefficient_α_eV_Å": 0, "conduction_spin_splitting_meV": 0, "conduction_spin_splitting_coefficient_α_eV_Å": 0}, "ground_state": {"method": "r²SCAN+rVV10", "program": "dft", "energy_above_hull_meV_per_atom": 8, "magnetic_order": "none"}, "notes_on_the_results": {"notes": ["Without the coupling, neither edge is a threefold level that lies clear of the other bands, so no split-off energy is given."]}, "run_times": {"this_property": ["r²SCAN single point, 2 runs (12 atoms): 7 s (25 k-points) and 12 s (81 k-points) on 4 vCPUs (Intel Xeon).", "r²SCAN single point with band energies (12 atoms, 25 k-points, bands at 52 k-points): 9 s on 16 vCPUs (Intel Xeon).", "r²SCAN single point with band energies (12 atoms, 25 k-points, bands at 18 k-points): 9 s on 4 vCPUs (AMD EPYC).", "r²SCAN+SOC single point with band energies (12 atoms, 25 k-points, with a search for the band edges over many further k-points): 11 s on 16 vCPUs (AMD EPYC).", "Together these used 7.2 vCPU-minutes."]}}